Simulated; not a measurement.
{"formula": "BiVSbO6", "space_group": "C2/c", "property": "surface energy and band edges", "of": {"face": "(1 1 0)", "terminations": ["VSb, with 4 O at 0.16 Å beneath it as cut", "Bi2O4, with VSb at 1.51 Å beneath it as cut"]}, "method": {"name": "r²SCAN+U (U = 1 eV on V) on a slab, with HSE06 for the band edges that are marked so", "program": "dft", "known_error": "Magnets with a gap are untested, and on ten faces of other crystals ionisation energies were on average 0.8 eV too low in r²SCAN and 0.4 eV off in HSE06, and up to 1.7 and 1.1 too low. No slab in those tests had a U."}, "notes": ["The slab was started in the crystal's magnetic order, and no other was tried at the face.", "The moments are sizes, for each element's outermost atoms, however deep those lie. Each is within a sphere whose radius is about 0.4 of its atom's shortest bond, so a change in that bond at the face changes the value by that alone.", "The slab's two sides differ, so its energy and stress are their means, and any pair of numbers is in the order of the terminations.", "The slab is bare and stoichiometric. A learned potential (PET-OMat) chose its cut and starting positions, from which r²SCAN+U relaxed it, with its middle held. A reconstruction may have been missed.", "The remaining notes are on the crystal's structure and ground state.", "r²SCAN+U can choose the wrong magnetic order, or give one to a crystal that really has none.", "A U can give moments to a compound with one d electron that really has none, as it does the metal SrVO₃, and VO₂, whose ions really pair.", "With a U, an order of the d orbitals can distort a crystal far more than it really does."], "caution": "Some of these results are doubtful; see the notes after them.", "values": {"mean_surface_energy_J_per_m2": 0.75, "ionisation_energy_eV": [5.36, 4.85], "electron_affinity_eV": [4.55, 4.04], "ionisation_energy_hse06_eV": [6.24, 5.73], "electron_affinity_hse06_eV": [4.03, 3.51], "mean_tensile_surface_stress_averaged_over_directions_N_per_m": 0.2, "outer_atoms_move_out_from_slab_middle_A": [{"Sb": 0.06, "V": -0.31}, {"O": {"least": -0.17, "greatest": -0.01}, "Bi": -0.22}], "moment_within_spheres_of_topmost_atoms_μB": [{"V": 0.7}, {"V": 0.0}], "their_moment_within_spheres_in_the_crystal_μB": [{"V": 0.81}, {"V": 0.81}]}, "structure": {"cell": {"a": 5.138, "b": 9.124, "c": 9.908, "beta": 91}, "sites": [["Bi", "4a", 0, 0, 0], ["V", "4e", 0, 0.3384, 0.25], ["Sb", "4e", 0, 0.664, 0.25], ["O", "8f", 0.1268, 0.496, 0.1409], ["O", "8f", 0.1817, 0.1845, 0.1403], ["O", "8f", 0.1931, 0.1852, 0.6437]], "relaxed_in": "r²SCAN+U (U = 1 eV on V)", "starting_structure": "a calculated one from the Alexandria database", "slab": {"atoms": 180, "thickness_A": 22.4, "surface_cell": {"a": 9.91, "b": 10.47, "gamma": 89.5}}}, "ground_state": {"method": "r²SCAN+U", "program": "dft", "energy_above_hull_meV_per_atom": 49, "magnetic_order": "ferromagnetic", "kind_of_order_is_decided_in_this_method": false}, "notes_on_the_results": {"notes": ["In HSE06 the crystal and the slab may have their open shells in different states, so its band edges are less sure.", "The surface stress isn't converged with thickness: a thinner slab gives 0.4 N/m.", "The cut breaks 7.7 Bi–O (2.36 to 2.41 Å), 3.9 Sb–O (1.96 to 2.01 Å) and 3.9 V–O (1.89 to 2.02 Å) bonds per nm², for the two new faces together.", "In the slab's middle, the orbitals that have a U started from the crystal's own filling. Near its faces they went on from a thinner slab's, which had started from that too. The free atoms were slightly shaken. Some or all of the outer V ions ended in another filling than the crystal's. The outer ions' other fillings weren't searched, and one may lie lower.", "The values leave out spin–orbit coupling, which takes the crystal's gap from 0.81 to 0.76 eV, and can move both band edges.", "The remaining notes are on the crystal's structure and ground state.", "The crystal's relaxation began in space group P-31c with 18 atoms in the primitive cell, and didn't keep that symmetry.", "The magnetic order is undecided, since the lowest states are too close to rank with confidence."]}, "run_times": {"this_property": ["The learned potential PET-OMat, first guess at the structure, which DFT may not use (36 atoms): 9 s on 4 vCPUs (AMD EPYC).", "The learned potential PET-OMat, screening and relaxations of candidate slabs, 5 runs: from 10 s (at most 96 atoms) to 12 min (at most 200 atoms, 11 faces) on 16 vCPUs, summing to 20 min.", "r²SCAN+U relaxation in a fixed cell, 7 runs (spin-polarised): from 2.9 min (36 atoms, 72 k-points, 6 steps) to 15 min (108 atoms, 9 k-points, cell with vacuum, 11 steps) on 16 vCPUs (AMD EPYC), summing to 52 min.", "r²SCAN+U relaxation in a fixed cell (180 atoms, 9 k-points, spin-polarised, cell with vacuum, 8 steps): 16 min on 32 vCPUs (AMD EPYC).", "r²SCAN+U single point, 11 runs (spin-polarised): from 33 s (36 atoms, 72 k-points) to 24 min (180 atoms, 9 k-points, cell with vacuum) on 16 vCPUs (AMD EPYC), summing to 51 min.", "r²SCAN+U single point (180 atoms, 36 k-points, spin-polarised, cell with vacuum): 45 min on 32 vCPUs (AMD EPYC).", "r²SCAN+U single point with band energies, 2 runs (spin-polarised): 10 s (18 atoms, 108 k-points, bands at 1 k-point) and 17 min (180 atoms, 9 k-points, bands at 14 k-points, cell with vacuum) on 16 vCPUs (AMD EPYC).", "r²SCAN+U single point with band energies (18 atoms, 32 k-points, bands at 1 k-point, spin-polarised): 13 s on 4 vCPUs (AMD EPYC).", "HSE06 single point with band energies (18 atoms, 32 k-points, bands at 1 k-point, spin-polarised): 67 s on 16 vCPUs (AMD EPYC).", "HSE06 single point (108 atoms, 4 k-points, spin-polarised, cell with vacuum): 4.2 h on 32 vCPUs (Intel Xeon).", "Together these used 204 vCPU-hours.", "These runs were for 4 cuts of its faces together."]}}